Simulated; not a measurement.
{"formula": "SrAu2Bi2", "space_group": "I4/mmm", "property": "orbital make-up of the electronic states", "method": {"name": "r²SCAN+rVV10, with Löwdin's projections of the states", "program": "our DFT code", "known_error": "In our tests on 61 crystals, our DFT code and VASP agreed within 0.05 eV on a centre and 1 point on a share nine times in ten, but another choice of orbitals often changes a share by 10 to 60% of itself, and typically moves a centre by 0.1 eV, or by 0.3 for an early metal's d and 0.7 for a metal's p."}, "notes": ["Our DFT code projects the states on free atoms' orbitals, made orthogonal by Löwdin's method, and our own script averages over energy, so counts and shares are approximate.", "A shell's centre is the mean energy of the middle 80% of its filled states, over all its element's atoms, and its marks are the means around their 10% and 90% points. Its count includes its share of the bonds, so a formally empty shell has one too.", "Energies are from the Fermi level, and states are counted down to −12 eV, or −17 for Bi 6s and Bi 6p. A shell may have gaps between its marks, so its centre is a mean and needn't be a level. Weight in a distant band can pull a mark far out, and the centre too.", "Densities of states are of both spins, and are converged to about 5%, except beside narrow peaks and in dips. Those at the Fermi level are averaged over about 0.1 eV, so beside a steep edge they take in its tail.", "The rest of the states lies in shells that aren't named, such as most elements' outer s, or in no orbital, as between the atoms. Most metals' empty p shells aren't projected on, so their neighbours' counts and shares take in part of that weight.", "The empty d shell of Sr is projected on for the shares, and not for the counts.", "The d shell of Sr is wide enough to take in part of the neighbours' states, so its weight at the Fermi level can be too high.", "These states are calculated without spin–orbit coupling, which would split Au 5d and Bi 6p."], "values": {"filled_shells": {"Au 5d": {"electrons_per_atom": 9.7, "centre_eV": -4.51, "lower_mark_eV": -5.6, "upper_mark_eV": -3.1}, "Bi 6s": {"electrons_per_atom": 1.9, "centre_eV": -11.01, "lower_mark_eV": -13.0, "upper_mark_eV": -4.4}, "Bi 6p": {"electrons_per_atom": 3.5, "centre_eV": -3.21, "lower_mark_eV": -7.0, "upper_mark_eV": -0.7}}, "states_at_the_fermi_level_per_eV_per_atom": 0.36, "mean_states_per_eV_per_atom_in_ranges_from_the_fermi_level": {"−1.5 to 0 eV": 0.43, "−0.3 to 0 eV": 0.32, "0 to 0.3 eV": 0.3, "0 to 1.5 eV": 0.33}, "shares_at_the_fermi_level_percent": {"Bi 6p": 62, "Sr 4d": 13, "Au 5d": 10, "Bi 6s": 6, "the rest": 10}, "states_at_the_fermi_level_per_eV_per_atom_of_its_element": {"Sr 4d": 0.23, "Au 5d": 0.09, "Bi 6s": 0.053, "Bi 6p": 0.56}}, "structure": {"cell": {"a": 4.619, "c": 12.942}, "sites": [["Sr", "2a", 0, 0, 0], ["Au", "4e", 0, 0, 0.3986], ["Bi", "4d", 0, 0.5, 0.25]], "relaxed_in": "r²SCAN+rVV10", "starting_structure": "a calculated one from the Alexandria database"}, "ground_state": {"method": "r²SCAN+rVV10", "program": "our DFT code", "energy_above_hull_meV_per_atom": 63, "magnetic_order": "none"}, "notes_on_the_results": {"notes": ["Within 1.5 eV of the Fermi level the density of states, per eV and atom and averaged over about 0.1 eV, is highest (0.64) at the lower end of that range. Within 1.5 eV of the Fermi level it is lowest (0.24) at +0.65 eV."]}, "run_times": {"this_property": ["Our DFT code, r²SCAN+rVV10 single point with density of states, 2 runs (5 atoms, 8×8×8 k-mesh, 15×15×15 k-mesh for the density of states): 12 to 15 s each on 16 vCPUs (AMD EPYC).", "Of these, the runs added for the analysis of the shells (methods run: r²SCAN+rVV10) used 4.0 vCPU-minutes.", "Of these, the runs added for the analysis of the Fermi level (methods run: r²SCAN+rVV10) used 3.2 vCPU-minutes.", "A calculation may also rest on runs that weren't added for it."]}}